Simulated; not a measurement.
{"formula": "CH8GaN", "space_group": "C2/c", "property": "Bader charges", "method": {"name": "r²SCAN+rVV10, with Bader's analysis of the density", "program": "our DFT code", "known_error": "In our tests on over 100 crystals, our DFT code's and VASP's mean charges of an element differed by 0.01 e in the median, and by about 0.3 e at most, in perchlorates, where our DFT code's match a calculation with all the electrons."}, "notes": ["Sites are numbered by element in the order of the structure's list, and are given only where an element's atoms differ by 0.05 e or more.", "A Bader charge is not an oxidation state: in a salt it's usually smaller, and in an alloy it also counts how the atoms share the space.", "Our own script averages the atoms' charges, and gives any maximum of the density on a bond between two like atoms of a non-metal or metalloid to those atoms.", "The remaining notes are on the crystal's structure and ground state.", "In a crystal of molecules, the gap in r²SCAN+rVV10 was typically 35 to 45% narrower than by G₀W₀ in our tests."], "structure": {"cell": {"a": 18.355, "b": 4.831, "c": 12.082, "beta": 129.73}, "sites": [["N", "8f", 0.1115, 0.1419, 0.1913], ["H", "8f", 0.0471, 0.0478, 0.1376], ["H", "8f", 0.052, 0.1779, 0.9072], ["H", "8f", 0.0777, 0.4832, 0.2588], ["H", "8f", 0.0881, 0.3538, 0.5489], ["H", "8f", 0.126, 0.1962, 0.3793], ["H", "8f", 0.1603, -0.0147, 0.2369], ["H", "8f", 0.2002, 0.4093, 0.3677], ["H", "8f", 0.2274, 0.3096, 0.1253], ["Ga", "8f", 0.1198, 0.3442, 0.0517], ["C", "8f", 0.13, 0.3174, 0.3071]], "relaxed_in": "r²SCAN+rVV10", "starting_structure": "a measured one from the Crystallography Open Database"}, "values": {"mean_charges_e": {"N": -1.18, "H": -0.04, "Ga": 1.22, "C": 0.28}, "charges_of_unlike_sites_e": {"H1": 0.42, "H2": -0.44, "H3": 0.05, "H4": -0.43, "H5": 0.04, "H6": 0.42, "H7": 0.05, "H8": -0.44}, "mean_basin_volumes_Å3": {"N": 13.0, "H": 8.1, "Ga": 15.3, "C": 9.8}}, "ground_state": {"method": "r²SCAN+rVV10", "program": "our DFT code", "energy_above_hull_meV_per_atom": 110, "magnetic_order": "none"}, "notes_on_the_results": {"notes": ["The remaining notes are on the crystal's structure and ground state.", "Its volume ends 7% smaller than in the measured structure from which it began. The calculation leaves out thermal and zero-point expansion."]}, "run_times": {"this_property": ["Our DFT code, r²SCAN+rVV10 single point with Bader charges (44 atoms, 96 k-points): 19 s on 16 vCPUs (AMD EPYC)."]}}